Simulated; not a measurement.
{"material": "amorphous Fe₆₇Ta₂₀Co₁₃", "nominal_atomic_percent": {"Co": 13.0, "Fe": 67.0, "Ta": 20.0}, "how_its_cells_were_made": "The learned potential PET-OMat-S 1.0 cooled 4 melts of about 100 atoms (starting temperature 1800 to 2000 K) at 14 to 45 K/ps, with its pressure corrected to DFT's, to 45% of their starting temperature, and then to 300 K in a few ps. VASP, in r²SCAN at one k-point, with collinear spin from a ferromagnetic start, then relaxed each glass's atoms and volume at 0 K. So fast a quench leaves more disorder than a real glass has, and the composition may really crystallise or unmix.", "cell": "Number 1 of 4. One cell's values scatter about the glass's.", "atoms_in_the_cell": {"Co": 13, "Fe": 65, "Ta": 19}, "structure": {"method": "A learned potential's quench, relaxed in r²SCAN by VASP.", "cubic_cell_side_angstrom": 10.789, "positions_angstrom": {"Co": [[1.48, 10.41, 4.66], [3.48, 9.27, 4.89], [8.93, 5.88, 8.27], [8.93, 9.18, 0.78], [10.16, 9.05, 5.04], [0.3, 5.47, 6.92], [10.48, 1.12, 4.34], [4.69, 5.11, 6.31], [4.57, 2.89, 10.75], [9.33, 2.46, 10.26], [2.33, 9.32, 10.66], [3.67, 6.71, 5.03], [7.92, 10.66, 4.46]], "Fe": [[6.82, 4.44, 7.84], [4.12, 7.57, 9.92], [9.51, 4.41, 1.13], [1.56, 7.85, 6.17], [0.51, 8.35, 1.21], [5.96, 8.3, 5.09], [0.09, 7.23, 8.41], [8.99, 3.22, 7.83], [4.38, 3.96, 8.6], [4.6, 9.64, 1.26], [9.68, 7.16, 2.57], [8.27, 7.6, 4.57], [5.28, 6.82, 1.16], [8.1, 0.46, 10.73], [3.38, 5.78, 2.75], [6.71, 10.76, 8.62], [8.63, 8.69, 8.81], [8.7, 5.13, 6.04], [4.34, 8.06, 3.09], [1.06, 1.21, 2.45], [0.29, 2.06, 8.53], [6.32, 8.44, 7.94], [5.34, 10.21, 3.64], [5.63, 0.69, 10.72], [7.39, 5.6, 1.35], [2.89, 7.55, 1.28], [1.34, 1.22, 6.57], [8.47, 2.47, 4.72], [5.14, 1.84, 2.11], [2.83, 10.16, 6.96], [6.81, 6.56, 6.53], [9.57, 0.96, 6.38], [5.14, 6.21, 8.32], [2.17, 8.49, 8.49], [7.09, 6.67, 9.54], [5.15, 4.41, 1.77], [6.88, 3.4, 3.01], [3.29, 5.25, 0.01], [4.31, 9.81, 9.14], [2.36, 3.14, 9.74], [1.46, 6.88, 10.3], [7.04, 2.87, 0.73], [8.13, 9.74, 6.63], [1.89, 5.03, 4.58], [6.81, 2.36, 9.18], [7.35, 1.62, 6.78], [1.89, 2.38, 4.41], [5.25, 2.67, 6.71], [5.82, 4.83, 10.28], [4.14, 8.03, 6.99], [6.99, 0.25, 2.06], [0.18, 3.51, 3.14], [10.55, 6.31, 4.76], [0.05, 9.08, 9.79], [0.6, 2.95, 0.65], [9.38, 7.53, 6.66], [0.86, 5.61, 1.72], [6.11, 1.56, 4.49], [3.4, 0.78, 3.27], [9.04, 0.6, 8.61], [2.1, 9.84, 2.24], [8.19, 4.47, 9.95], [6.74, 3.98, 5.4], [3.62, 1.22, 5.59], [1.79, 0.23, 9.01]], "Ta": [[4.29, 3.52, 4.3], [9.39, 6.89, 10.76], [3.0, 0.91, 0.52], [0.04, 0.42, 0.22], [2.53, 3.42, 6.86], [6.6, 8.96, 10.57], [0.19, 4.61, 9.43], [9.14, 1.94, 2.17], [9.94, 9.94, 2.81], [2.56, 5.97, 7.98], [5.5, 10.47, 6.35], [7.14, 8.42, 2.5], [0.12, 9.79, 7.34], [5.95, 5.98, 3.8], [1.52, 7.73, 3.56], [4.13, 1.4, 8.5], [10.65, 3.38, 5.75], [2.67, 3.41, 1.99], [8.84, 4.88, 3.57]]}}, "density": {"method": "The volume that VASP's r²SCAN gave after the learned potential's quench.", "known_error": "Against 31 measured amorphous metals it was 3% high on average, and its root-mean-square error in a change was 9%.", "g_per_cm3": 10.4}}